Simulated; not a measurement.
{"formula": "BaZnP2O7", "space_group": "P-1", "property": "relaxed structure and ground state", "method": {"name": "BLYP", "program": "dft", "in_general": "The crystal is relaxed with density functional theory in a plane-wave PAW code, using BLYP, a GGA functional, with spin. DFT starts from a learned potential's guess (PET-MAD or PET-OMat) where that lies near the starting structure, and from the starting structure too where the guess goes far. A few collinear magnetic orders are tried wherever a moment survives, and the relaxation keeps the starting symmetry unless such an order lowers it. All this is at 0 K, for perfectly ordered crystals, without zero-point energy, spin–orbit coupling, a Hubbard U or long-range dispersion forces."}, "values": {"volume_Å3_per_atom": 14.57, "density_g_per_cm3": 3.9, "formation_energy_eV_per_atom": -2.415, "band_gap_eV": 4.29, "least_direct_gap_eV": 4.29, "magnetic_order": "none"}, "structure": {"cell": {"a": 5.501, "b": 7.788, "c": 7.74, "alpha": 102.88, "beta": 95.26, "gamma": 93.73}, "sites": [["Ba", "2i", 0.2023, 0.2865, 0.4329], ["Zn", "2i", 0.2215, 0.1039, 0.8774], ["P", "2i", 0.2912, 0.767, 0.2786], ["P", "2i", 0.3044, 0.6982, 0.8903], ["O", "2i", 0.0702, 0.8821, 0.2922], ["O", "2i", 0.1377, 0.8517, 0.8825], ["O", "2i", 0.2219, 0.5391, 0.7414], ["O", "2i", 0.2629, 0.6414, 0.0772], ["O", "2i", 0.2905, 0.647, 0.4093], ["O", "2i", 0.42, 0.2364, 0.0995], ["O", "2i", 0.4628, 0.1178, 0.6961]], "relaxed_in": "BLYP", "starting_structure": "a measured one from the Crystallography Open Database", "before_relaxation": {"space_group": "P-1", "cell": {"a": 5.316, "b": 7.309, "c": 7.579, "alpha": 102.68, "beta": 92.13, "gamma": 94.08}, "sites": [["Ba", "2i", 0.2067, 0.2754, 0.4304], ["Zn", "2i", 0.204, 0.1113, 0.8931], ["P", "2i", 0.2926, 0.7691, 0.2865], ["P", "2i", 0.2939, 0.6866, 0.9006], ["O", "2i", 0.0631, 0.8865, 0.2984], ["O", "2i", 0.1105, 0.8422, 0.9039], ["O", "2i", 0.219, 0.516, 0.7547], ["O", "2i", 0.2679, 0.6269, 0.0913], ["O", "2i", 0.2895, 0.652, 0.4279], ["O", "2i", 0.4336, 0.2314, 0.1021], ["O", "2i", 0.4628, 0.107, 0.7022]]}}, "measured": ["Measured at an unlisted temperature: a = 5.316 Å, b = 7.309 Å, c = 7.579 Å, α = 102.68°, β = 92.13° and γ = 94.08° (Zhurnal Neorganicheskoi Khimii 36, 847, 1991; COD 1535769). The relaxed volume is 12.1% larger. In the measured cell, the relaxed fractional coordinates put every atom within 0.24 Å of its measured place."], "notes_on_the_results": {"notes": ["Relaxed BaZnP₂O₇: space group P-1, 22 atoms in the primitive cell, 14.57 Å³ per atom, 3.90 g/cm³", "Neighbours: Ba has 10 O at 2.72 to 3.17 Å [2 more O at 3.74 to 3.84 Å]. Zn has 4 O (1 at 1.98, 2 at 2.00 and 1 at 2.03 Å) [ZnO₄, with angles of 94 to 143°]. P1 and P2 have 4 O at 1.50 to 1.64 Å. O1 has 1 P at 1.55 Å, 1 Zn at 2.00 Å (P–O–Zn 133°) and 2 Ba at 3.11 and 3.17 Å. O2, O6 and O7 have 1 P at 1.55 to 1.56 Å, 1 Zn at 1.98 to 2.03 Å (P–O–Zn 124 to 131°) and 1 Ba at 2.89 to 2.97 Å. O3 has 1 P at 1.50 Å and 2 Ba at 2.72 and 3.12 Å. O4 has 2 P at 1.63 and 1.64 Å (128° apart). O5 has 1 P at 1.52 Å and 3 Ba (1 at 2.87, 1 at 2.91 and 1 at 3.10 Å). The shortest Ba–P distance is 3.51 Å, Zn–Zn 3.72 Å and Ba–Zn 3.90 Å.", "Formation energy: −2.415 eV per atom, from bcc Ba (space group Im-3m), hcp Zn (space group P6_3/mmc), black P (space group Cmce; measured enthalpies usually start from red P or else from white P, which lies higher) and O₂ molecules.", "Magnetism: no moments survive from a start with parallel spins.", "Band gap (BLYP): 4.29 eV, direct, at Γ."]}, "run_times": {"this_calculation": ["The learned potential PET-MAD, first guess at the structure, which DFT may not use (22 atoms): 26 s on 4 vCPUs (Intel Xeon).", "BLYP single point (22 atoms, 36 k-points, spin-polarised): 25 s on 4 vCPUs (AMD EPYC).", "BLYP single point (22 atoms, 128 k-points): 36 s on 16 vCPUs (AMD EPYC).", "BLYP relaxation (22 atoms, 36 k-points, 11 steps): 15 s on 16 vCPUs (Intel Xeon).", "BLYP single point with band energies (22 atoms, 36 k-points, bands at 100 k-points): 18 s on 16 vCPUs (Intel Xeon).", "BLYP single point with band energies (22 atoms, 36 k-points, bands at 7 k-points): 8 s on 4 vCPUs (AMD EPYC).", "Together these used 22 vCPU-minutes."]}}